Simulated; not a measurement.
{"formula": "Sc3GaTe6", "space_group": "Cmc2_1", "property": "point defect", "of": {"defect": "Te on Ga's site"}, "method": {"name": "HSE06 supercell at one k-point, with the atoms held where r²SCAN+rVV10 left them after a search in PBEsol, and corrected for its size", "program": "VASP 6.6.1, with our DFT code for the band gap and the permittivities, and pydefect 0.10.1 for the correction", "known_error": "This sort of defect wasn't checked systematically, but donors' levels deeper than 0.1 eV were 0.3 eV from measured ones on average, and anion vacancies' 0.5 eV."}, "notes": ["Charges from +3 to −1 were calculated, in a supercell of 60 atoms whose images lie 11.5 Å apart. There, at one mean-value k-point, away from Γ, VASP relaxed 16 defect structures with PBEsol, and then, with r²SCAN+rVV10, the best at each charge that the defect held. A relaxation stops, often at its first step in the second functional, once it is predicted to gain under 4 meV more in the first or 8 meV in the second, and that gain is counted. One that runs out of steps may have up to 50 meV left. The size correction (after Kumagai and Oba) uses a static permittivity of 18 to 20 by axis.", "Only the nearest neighbours are listed, so longer bonds may be left out.", "The remaining notes are on the crystal's structure and ground state.", "Without spin–orbit coupling, a narrow gap in r²SCAN+rVV10 of a compound of Sb, Te, Hg or Tl can be too wide as well as too narrow."], "structure": {"cell": {"a": 11.577, "b": 14.314, "c": 6.951}, "sites": [["Sc", "4a", 0, 0.0924, 0], ["Sc", "8b", 0.1815, 0.4036, 0.11], ["Ga", "4a", 0, 0.2938, 0.6392], ["Te", "4a", 0, 0.2793, 0.267], ["Te", "4a", 0, 0.462, 0.7975], ["Te", "8b", 0.1648, 0.039, 0.3017], ["Te", "8b", 0.1721, 0.225, 0.8374]], "relaxed_in": "r²SCAN+rVV10", "starting_structure": "a calculated one from the Alexandria database"}, "values": {"host_band_gap_eV": 1.05, "stable_charges": [0, -1], "transition_levels": [{"charges": "0/-1", "above_valence_band_eV": 0.25, "below_conduction_band_eV": 0.8}]}, "ground_state": {"method": "r²SCAN+rVV10", "program": "our DFT code", "energy_above_hull_meV_per_atom": 108, "magnetic_order": "none"}, "notes_on_the_results": {"notes": ["VASP then ran HSE06 on three of the defect's structures and on the perfect cell, with the atoms held. Those are the states that were stable in r²SCAN or might become so, and the hybrid hasn't tested any other charge. The valence-band top is the perfect cell's highest level, moved by r²SCAN's step from its k-point to the true top, and the gap of 1.1 eV is HSE06's by our DFT code. These values leave out spin–orbit coupling, which narrows the ground state's gap by 0.07 eV.", "As the Fermi level rises through the gap, the defect's charge goes from 0 to −1. (0/−1) lies 0.25 eV above the valence-band top and 0.80 eV below the conduction-band bottom. No positive state was found to be stable in the gap (though the crossing (+1/0) lies only 0.02 eV inside the valence band).", "Counting from the valence-band top, the study from r²SCAN+rVV10's energies, in the same gap, has (+1/−1) at 0.09 eV.", "At a charge of 0, with one unpaired electron and 34% of the atoms' spin on one Te, it has 3 Te at 2.79 to 3.04 Å and 1 Sc at 3.13 Å, where Ga had 4 Te at 2.60 to 2.65 Å, and lies 1.3 Å off the site. At a charge of −1, it has 3 Te at 2.82 to 3.04 Å and 1 Sc at 3.16 Å, where Ga had 4 Te at 2.60 to 2.65 Å, and lies 1.0 Å off the site."]}, "run_times": {"this_property": ["Our DFT code, r²SCAN single point, 2 runs (20 atoms): 39 s (16 k-points) and 1.7 min (64 k-points) on 4 vCPUs (Intel Xeon).", "Our DFT code, r²SCAN single point with band energies, 2 runs (20 atoms, 48 k-points): 62 s (bands at 20 k-points) and 2.0 min (bands at 67 k-points) on 16 vCPUs (AMD EPYC).", "Our DFT code, r²SCAN single point with band energies, 2 runs (20 atoms): 1.7 min (54 k-points, bands at 4 k-points) and 2.2 min (48 k-points, bands at 7 k-points) on 4 vCPUs (Intel Xeon).", "Our DFT code, HSE06 single point with band energies (20 atoms, 36 k-points, bands at 3 k-points): 5.1 min on 32 vCPUs (Intel Xeon).", "Our DFT code, r²SCAN DFPT Γ-point phonons, permittivity and Born charges with their ground state (20 atoms, 64 k-points, 240-point k-mesh for the field's response in a reduced basis): 1.9 h on 16 vCPUs (AMD EPYC).", "pydefect, finite-size charge corrections, 17 runs: 2 to 4 s each on 4 vCPUs (AMD EPYC), summing to 46 s.", "Its runs, timed or not, include those on the perfect crystal, and the semilocal search for the defect's structures."]}}